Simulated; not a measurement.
{"formula": "Sc3Ru2Cu", "space_group": "P4/mmm", "property": "orbital make-up of the electronic states", "method": {"name": "r²SCAN, with Löwdin's projections of the states", "program": "our DFT code", "known_error": "In our tests on 61 crystals, our DFT code and VASP agreed within 0.05 eV on a centre and 1 point on a share nine times in ten, but another choice of orbitals often changes a share by 10 to 60% of itself, and typically moves a centre by 0.1 eV, or by 0.3 for an early metal's d and 0.7 for a metal's p."}, "notes": ["Our DFT code projects the states on free atoms' orbitals, made orthogonal by Löwdin's method, and our own script averages over energy, so counts and shares are approximate.", "A shell's centre is the mean energy of the middle 80% of its filled states, over all its element's atoms, and its marks are the means around their 10% and 90% points. Its count includes its share of the bonds, so a formally empty shell has one too.", "Energies are from the Fermi level, and states are counted down to −12 eV, or −17 for Sc 3d. A shell may have gaps between its marks, so its centre is a mean and needn't be a level. Weight in a distant band can pull a mark far out, and the centre too.", "Densities of states are of both spins, and are converged to about 5%, except beside narrow peaks and in dips. Those at the Fermi level are averaged over about 0.1 eV, so beside a steep edge they take in its tail.", "The rest of the states lies in shells that aren't named, such as most elements' outer s, or in no orbital, as between the atoms. Most metals' empty p shells aren't projected on, so their neighbours' counts and shares take in part of that weight.", "The d shell of Sc is wide enough to take in part of the neighbours' states, so its weight in the filled states and at the Fermi level can be too high."], "structure": {"cell": {"a": 3.239, "c": 9.46}, "sites": [["Sc", "1a", 0, 0, 0], ["Sc", "2g", 0, 0, 0.3254], ["Ru", "2h", 0.5, 0.5, 0.1721], ["Cu", "1d", 0.5, 0.5, 0.5]], "relaxed_in": "r²SCAN", "starting_structure": "a calculated one from the Open Quantum Materials Database"}, "values": {"filled_shells": {"Sc 3d": {"electrons_per_atom": 1.8, "centre_eV": -2.01, "lower_mark_eV": -3.7, "upper_mark_eV": -0.5}, "Ru 4d": {"electrons_per_atom": 7.6, "centre_eV": -1.97, "lower_mark_eV": -3.3, "upper_mark_eV": -0.9}, "Cu 3d": {"electrons_per_atom": 9.7, "centre_eV": -3.44, "lower_mark_eV": -3.9, "upper_mark_eV": -2.7}}, "states_at_the_fermi_level_per_eV_per_atom": 0.53, "mean_states_per_eV_per_atom_in_ranges_from_the_fermi_level": {"−1.5 to 0 eV": 0.93, "−0.3 to 0 eV": 0.47, "0 to 0.3 eV": 0.55, "0 to 1.5 eV": 0.5}, "shares_at_the_fermi_level_percent": {"Sc 3d": 48, "Ru 4d": 18, "Cu 3d": 3, "the rest": 31}, "states_at_the_fermi_level_per_eV_per_atom_of_its_element": {"Sc 3d": 0.51, "Ru 4d": 0.29, "Cu 3d": 0.086}}, "ground_state": {"method": "r²SCAN", "program": "our DFT code", "energy_above_hull_meV_per_atom": 2, "magnetic_order": "none"}, "notes_on_the_results": {"notes": ["Within 1.5 eV of the Fermi level the density of states, per eV and atom and averaged over about 0.1 eV, is highest (1.56) at −1.40 eV. Within 1.5 eV of the Fermi level it is lowest (0.36) at −0.40 eV."]}, "run_times": {"this_property": ["Our DFT code, r²SCAN single point with density of states (6 atoms, 484 k-points, 2,800-point k-mesh for the density of states): 30 s on 4 vCPUs (AMD EPYC)."]}}